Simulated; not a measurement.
{"property": "core-level binding energies and their shifts (XPS)", "surface": "bare Mo(110)", "species": "C2H4 (ethylene), adsorbed whole. 1 of its C is bonded to 2 Mo of the surface; 1 of its C is bonded to 3 Mo of the surface; 1 of its H is bonded to 1 Mo of the surface.", "structure_from": "r²SCAN+rVV10 in our DFT code relaxed it, after a search with a learned potential. It's the lowest structure found in which the adsorbate stays whole, but the search also met a lower product of a reaction. In that functional it lies at -2.04 eV from the clean slab and the free adsorbate.", "series": ["Core levels after adsorption of the C2 hydrocarbons on bare Mo(110), changing the order of the C–C bond", "Core levels after adsorption of C2H4 on the close-packed faces of bare metals, changing the metal", "Core levels after adsorption of C2H4 on the metals, nitrides and oxides that meet in selective deposition, changing the surface"], "slab": "The slab was cut from the bulk crystal, with 4 atomic layers. The lowest 2 are held at the bulk's places. Here its cell has 64 Mo, 2 C and 4 H in all, on 1.12 nm², which makes 0.89 of the added species per nm².", "definition": "A binding energy is the energy that takes one electron out of that atom's core shell, with the other electrons relaxed and the nuclei held, as in the main line of an X-ray photoelectron spectrum (XPS). It counts from the Fermi level. For a shift from a gas, the clean face's work function is added. A shift is this line less the other, so that a positive one is a higher binding energy. Its initial-state part is the change in the depth of the shell's Kohn–Sham level without a hole, and its final-state part is the rest, which is negative where the hole is better screened. Satellites, multiplets and vibrations are left out.", "method": "Plane-wave PAW DFT in VASP 6.6.1, in r²SCAN, RPBE and PBEsol, all on that one structure, with a cutoff of 450 eV, real-space projectors, Gaussian smearing of 0.15 eV, a Γ-centred 3×3 mesh, and the Coulomb kernel cut off across the vacuum. The PAW files are Mo_sv, C and H. Each energy is the difference of two self-consistent total energies, with and without the hole (ΔSCF). The hole is spherical and has no spin, and the rest of the core is frozen. The runs have no spin. The electron goes to the Fermi level. Our own classical correction, for a charge and its mirror image with the calculated dipole, takes out the repulsion of the hole's periodic images. Charges are Bader's, from critic2, and count the hole's own. They're only a rough guide to a shift, since a hole makes its atom's basin swell, and the border between two atoms of one element moves easily. So a species' gain of Bader electrons overstates what the hole draws from the slab, most of all where its atom is bonded to the surface. A bond here is a distance within about 0.4 Å of the sum of two covalent radii.", "scale": "The calculation gives only differences, so each functional is made to match one measured line of each element, which no shift depends on: C 1s at 290.84 eV in CH4 gas (as given by Wang and Chong, 2025); Mo 3d5/2 at 227.9 eV from the Fermi level in molybdenum (as given by the X-Ray Data Booklet).", "known_errors": "Our lab check was on faces of metals, clean and with atoms or small molecules. r²SCAN missed 19 measured shifts of the substrate's own top atoms by 0.07 eV on average, or 20% of their mean size (RPBE by 0.06 eV and PBEsol by 0.06 eV), and by 0.1 at most, and had the right sign in 15 of the 15 of 0.2 eV or more. It missed 34 binding energies by 0.20 eV on average, or 0.05% (RPBE by 0.26 eV and PBEsol by 0.27 eV), and by 0.7 at most. In a change of those from one species or surface to another it missed by 0.29 eV, or 23% of the changes' mean size. That met our own marks. On the molecules by which we chose the PAW files, r²SCAN's shifts differed on average from those of all-electron PySCF, whose whole core relaxes, by 0.05 eV for C (1%; 10 molecules; 0.03 eV in the final-state part alone) and 0.17 eV for Mo (3%; 4 molecules; 0.04 eV in the final-state part alone). In tests on Al, Cu or Ru, a line moved by 0.02 eV on average and 0.07 at most with the holes twice as far apart, at the same coverage (6 holes, in PBEsol); by 0.01 eV on average and 0.02 at most with a finer k-mesh (6 holes, in PBEsol); by 0.04 eV on average and 0.14 at most with a cutoff of 600 eV and exact projectors (6 holes, in r²SCAN). At the top of a tall species the holes' distance moved one by 0.11 eV. No thicker slab of a metal was tested. No shift of a surface species from a free molecule was checked against measurements, and such a one also has the error of the face's vacuum level. The lines are for this coverage, and include the field of the species in the other cells. In three PBEsol tests outside metals, a quarter of the coverage moved a line by 0.14 to 0.37 eV, or 14 to 27% of the species' change to the vacuum level. A line also depends on its structure: bonds 0.02 Å shorter moved one molecule's Hf 4f by 0.22 eV.", "substrate": {"about": "Its own lines are of a hole in a supercell of 64 atoms of the bulk crystal, at the slab's calculated lattice. The scales' crystals have lattices of their own, so even a pure metal's line can differ a little from the one that sets its scale.", "binding_energy_eV": {"Mo 3d5/2": {"r²SCAN": 227.9, "RPBE": 227.9, "PBEsol": 227.9}}, "clean_face's_work_function_eV": {"r²SCAN": 4.63, "RPBE": 4.45, "PBEsol": 4.74}, "work_function_with_the_species_in_r²SCAN_eV": 4.25}, "lines": [{"line": "C 1s", "atom": "C1", "which_is": "C in C2H4, bonded to 2 H and C, and to 3 Mo of the surface", "atoms_like_it_with_itself": 1, "bond_lengths_ang": {"H": [1.1, 1.14], "C": [1.5], "surface Mo": [2.37, 2.41, 2.47]}, "height_over_the_clean_face's_outermost_heavy_atom_ang": 1.8, "binding_energy_eV": {"r²SCAN": 284.31, "RPBE": 284.38, "PBEsol": 284.47}, "shifts": [{"from": "free C2H4's C bonded to 2 H and C", "eV": {"r²SCAN": -1.89, "RPBE": -1.98, "PBEsol": -1.71}, "initial-state_part_in_r²SCAN_eV": 1.78, "final-state_part_in_r²SCAN_eV": -3.67}], "in_r²SCAN": {"bader_charge_without_and_with_the_hole_e": [-0.52, -1.23], "species'_gain_of_bader_electrons_with_the_hole": 0.71, "correction_for_the_hole's_images_already_included_eV": 0.0}}, {"line": "C 1s", "atom": "C2", "which_is": "C in C2H4, bonded to 2 H and C, and to 2 Mo of the surface", "atoms_like_it_with_itself": 1, "bond_lengths_ang": {"H": [1.09, 1.12], "C": [1.5], "surface Mo": [2.18, 2.47]}, "height_over_the_clean_face's_outermost_heavy_atom_ang": 1.9, "binding_energy_eV": {"r²SCAN": 283.95, "RPBE": 284.01, "PBEsol": 284.09}, "shifts": [{"from": "free C2H4's C bonded to 2 H and C", "eV": {"r²SCAN": -2.25, "RPBE": -2.35, "PBEsol": -2.1}, "initial-state_part_in_r²SCAN_eV": 1.33, "final-state_part_in_r²SCAN_eV": -3.58}], "in_r²SCAN": {"bader_charge_without_and_with_the_hole_e": [-0.43, -1.21], "species'_gain_of_bader_electrons_with_the_hole": 0.7, "correction_for_the_hole's_images_already_included_eV": -0.01}}, {"line": "Mo 3d5/2", "atom": "Mo3", "which_is": "surface Mo bonded to 10 Mo, and to 2 C of the species", "atoms_like_it_with_itself": 1, "bond_lengths_ang": {"Mo": "2.68 to 3.17", "species C": [2.18, 2.41]}, "height_over_the_clean_face's_outermost_heavy_atom_ang": 0.1, "binding_energy_eV": {"r²SCAN": 227.82, "RPBE": 227.8, "PBEsol": 227.8}, "shifts": [{"from": "the substrate's own line", "eV": {"r²SCAN": -0.07, "RPBE": -0.09, "PBEsol": -0.1}, "initial-state_part_in_r²SCAN_eV": 0.02, "final-state_part_in_r²SCAN_eV": -0.09}], "in_r²SCAN": {"bader_charge_without_and_with_the_hole_e": [0.31, -0.14], "correction_for_the_hole's_images_already_included_eV": 0.0}}, {"line": "Mo 3d5/2", "atom": "Mo4", "which_is": "surface Mo bonded to H and 10 Mo, and to C of the species", "atoms_like_it_with_itself": 1, "bond_lengths_ang": {"H": [2.04], "Mo": "2.66 to 3.13", "species C": [2.37]}, "height_over_the_clean_face's_outermost_heavy_atom_ang": 0.0, "binding_energy_eV": {"r²SCAN": 227.72, "RPBE": 227.71, "PBEsol": 227.71}, "shifts": [{"from": "the substrate's own line", "eV": {"r²SCAN": -0.18, "RPBE": -0.19, "PBEsol": -0.19}, "initial-state_part_in_r²SCAN_eV": -0.05, "final-state_part_in_r²SCAN_eV": -0.13}], "in_r²SCAN": {"bader_charge_without_and_with_the_hole_e": [0.13, -0.31], "correction_for_the_hole's_images_already_included_eV": 0.0}}, {"line": "Mo 3d5/2", "atom": "Mo5", "which_is": "surface Mo bonded to 10 Mo, and to C of the species", "atoms_like_it_with_itself": 2, "bond_lengths_ang": {"Mo": "2.65 to 3.18", "species C": [2.47]}, "height_over_the_clean_face's_outermost_heavy_atom_ang": 0.1, "binding_energy_eV": {"r²SCAN": 227.78, "RPBE": 227.77, "PBEsol": 227.77}, "shifts": [{"from": "the substrate's own line", "eV": {"r²SCAN": -0.11, "RPBE": -0.13, "PBEsol": -0.13}, "initial-state_part_in_r²SCAN_eV": 0.01, "final-state_part_in_r²SCAN_eV": -0.12}], "in_r²SCAN": {"bader_charge_without_and_with_the_hole_e": [0.14, -0.3], "correction_for_the_hole's_images_already_included_eV": 0.0}}], "agreement_of_the_functionals": {"shifts_whose_sign_they_agree_on": 4, "shifts_whose_sign_they_disagree_on": 0, "other_shifts_within_0.1_eV_of_zero_in_one_or_more": 1, "their_mean_span": "0.12 eV, or 13% of the shifts' mean size"}, "clean_face's_top_atoms'_binding_energies_in_r²SCAN_eV": ["Mo bonded to 10 Mo, 0.0 Å deep: 227.71", "Mo bonded to 14 Mo, 2.1 Å deep: 228.03"], "structure": {"about": "In Å, with z along the outward normal. The atoms with lines are numbered, and the rest of the species and the slab's nearest atoms follow.", "cell_ang": [[10.891, 0.0, 0.0], [-3.63, 10.268, 0.0], [0.0, 0.0, 20.0]], "atoms": ["C1 0.00 0.00 0.00", "C2 0.56 -1.38 0.16", "Mo3 -0.54 -1.61 -1.71", "Mo4 1.24 0.95 -1.79", "Mo5 2.16 -1.73 -1.70", "H 1.66 -1.36 0.38", "H 0.11 -2.04 0.90", "H 0.82 0.77 0.20", "H -0.79 0.29 0.70", "Mo -1.50 0.90 -1.74", "Mo 3.04 -4.23 -1.78", "Mo 2.16 2.22 -3.94", "Mo 0.32 -0.37 -3.91", "Mo 1.22 -2.93 -3.90", "Mo 4.85 -1.65 -1.77", "Mo 3.94 0.90 -1.77", "Mo 0.30 3.50 -1.79", "Mo 3.05 -0.37 -3.90", "Mo -3.31 -1.65 -1.78", "Mo -1.51 -2.95 -3.93", "Mo 0.33 -4.25 -1.80", "Mo -0.59 2.19 -3.91", "Mo 3.95 -2.93 -3.91", "Mo 3.06 3.49 -1.79", "Mo -2.40 -0.37 -3.91", "Mo -2.39 -4.19 -1.79"]}, "run_times": ["the ground state of a slab in VASP, in PBEsol and then RPBE and then r²SCAN (70 atoms): 2,232 s on 16 vCPUs (AMD EPYC).", "a core hole of a slab in VASP, in PBEsol and then RPBE and then r²SCAN, 5 runs (70 atoms): 1,874 to 4,532 s each on 16 vCPUs (AMD EPYC, Intel Xeon)."]}